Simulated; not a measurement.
{"formula": "LaAsSe", "space_group": "Pnma", "property": "relaxed structure and formation energy", "method": {"name": "r²SCAN+rVV10", "program": "dft"}, "notes": ["A learned potential took the relaxation's first steps, and DFT finished it. No distortion of lower symmetry was looked for, except any that an order of spins or orbitals brings, so the crystal may be unstable against one.", "The hull is built from a list of measured and predicted phases of these elements, in the same method. Most of those were relaxed by a learned potential and then loosely by DFT, which in a few left the potential's cell as it was.", "The formation energy is relative to double hcp La, grey As and trigonal Se."], "caution": "Some of these results are doubtful; see the notes after them.", "structure": {"cell": {"a": 18.114, "b": 4.04, "c": 4.176}, "sites": [["La", "4c", 0.1413, 0.25, 0.2267], ["As", "4c", 0.0032, 0.25, 0.6908], ["Se", "4c", 0.3141, 0.25, 0.2295]], "relaxed_in": "r²SCAN+rVV10", "before_relaxation": {"source": "a calculated one from the Alexandria database", "space_group": "Pnma", "cell": {"a": 18.208, "b": 4.067, "c": 4.188}, "sites": [["La", "4c", 0.1415, 0.25, 0.2312], ["As", "4c", 0.003, 0.25, 0.6941], ["Se", "4c", 0.3145, 0.25, 0.2338]]}}, "values": {"formation_energy_eV_per_atom": -1.8, "energy_above_hull_meV_per_atom": 13, "cohesive_energy_eV_per_atom": 5.13, "band_gap_eV": 0.0, "states_at_fermi_level_per_eV_per_atom": 0.004, "unenhanced_sommerfeld_coefficient_mJ_per_K2_per_mol_of_atoms": 0.01, "density_g_per_cm3": 6.36, "volume_Å3_per_atom": 25.47, "magnetic_order": "none", "dimensions_of_bonding": 3, "is_polar": false, "nearest_neighbours_Å": {"As–As": 2.58, "La–Se": 3.01}, "neighbours": {"La": "5 Se (2 at 3.01, 2 at 3.02 and 1 at 3.13 Å) and 4 As (1 at 3.16, 2 at 3.33 and 1 at 3.36 Å)", "As": "2 As at 2.58 Å (103° apart) and 4 La (1 at 3.16, 2 at 3.33 and 1 at 3.36 Å)", "Se": "5 La (2 at 3.01, 2 at 3.02 and 1 at 3.13 Å)"}, "lowest_mixture_of_other_formulas": [{"formula": "La3AsSe3", "space_group": "P2_13", "share_of_atoms": 0.778, "formation_energy_eV_per_atom": -2.232, "structure_is_by_analogy": true}, {"formula": "As", "share_of_atoms": 0.222}], "energy_above_that_mixture_meV_per_atom": -64}, "notes_on_the_results": {"notes": ["The states at the Fermi level are averaged over about 0.1 eV. The mesh of k-points doesn't resolve so few, so they and the Sommerfeld coefficient are only rough.", "Through its 4 As and 5 Se, La shares faces with 4 La, edges with 8 La, and corners with 4 La.", "The crystal lies 13 meV per atom above another structure of this formula, one built by analogy with a form of CeAsSe, in space group Pnma too but with its atoms arranged differently. That structure has a formation energy of −1.813 eV per atom and 25.7 Å³ per atom, and is listed with 24 atoms in its primitive cell. On its own mesh of k-points, that structure's gap is 0.6 eV in r²SCAN+rVV10 (a full calculation, which looks between those k-points, may find it up to 1 eV narrower, or closed).", "The relaxed crystal is itself among the listed phases, one built by analogy with a form of PrAsSe.", "No moments survive from a start with parallel spins.", "Any gap is under 0.05 eV, as the valence and conduction bands touch or nearly do. They are at most 0.01 eV apart.", "Its bands, in r²SCAN+rVV10, touch or overlap only slightly, and that functional can close a real gap."], "on_the_method": {"known_error": "On compounds with a large volume per atom in our tests, it missed measured formation enthalpies by 0.06 eV per atom and volumes by 1.7% on average. Its competing phases and elements may have used any of our builds. Put on one zero, their energies agreed within 0.13 meV per atom in nine of ten, but about one magnetic run in fifty ended in another state."}}, "run_times": {"relaxation_and_ground_state": ["The learned potential PET-MAD, first guess at the structure, which DFT may not use (12 atoms): 15 s on 4 vCPUs (AMD EPYC).", "r²SCAN+rVV10 single point, 2 runs (12 atoms): 18 s (30 k-points, spin-polarised) and 22 s (128 k-points) on 4 vCPUs (AMD EPYC).", "r²SCAN+rVV10 single point (12 atoms, 192 k-points): 13 s on 16 vCPUs (AMD EPYC).", "r²SCAN+rVV10 relaxation (12 atoms, 64 k-points, 5 steps): 14 s on 16 vCPUs (AMD EPYC).", "r²SCAN+rVV10 single point with band energies, 4 runs (12 atoms, 72 k-points): from 9 s (bands at 40 k-points) to 31 s (bands at 453 k-points) on 16 vCPUs (AMD EPYC), summing to 64 s.", "r²SCAN+rVV10 single point with band energies, 2 runs (12 atoms, 72 k-points): 18 s (bands at 12 k-points) and 21 s (bands at 25 k-points) on 4 vCPUs (AMD EPYC).", "Together these used 31 vCPU-minutes."]}}